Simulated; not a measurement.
{"formula": "CaCuZnSi2", "space_group": "I-4m2", "property": "electric field gradients and quadrupole couplings", "method": {"name": "r²SCAN", "program": "dft", "known_error": "In our tests on 74 crystals, 83 quadrupole couplings of various elements lay typically 10% from the measured ones, and within 25% four times in five, though small ones can be far off."}, "notes": ["The gradients are for atoms at rest. Vzz is the tensor's principal value of largest size. A coupling is the size of eQVzz/h, for the isotope's tabulated quadrupole moment Q (Stone, IAEA, INDC(NDS)-0833, 2021)."], "caution": "Some of these results are doubtful; see the notes after them.", "values": {"sites": {"Ca": {"Vzz_1e21_V_per_m2": 0.68, "asymmetry": 0.0, "isotope": "43Ca", "quadrupole_coupling_size_MHz": 0.668, "highest_NQR_line_MHz": 0.143}, "Cu": {"Vzz_1e21_V_per_m2": -1.83, "asymmetry": 0.0, "Vzz_axis": "along c", "isotope": "63Cu", "quadrupole_coupling_size_MHz": 9.76, "highest_NQR_line_MHz": 4.88}, "Zn": {"Vzz_1e21_V_per_m2": -2.59, "asymmetry": 0.0, "isotope": "67Zn", "quadrupole_coupling_size_MHz": 7.65, "highest_NQR_line_MHz": 2.29}, "Si": {"Vzz_1e21_V_per_m2": 0.81, "asymmetry": 0.53}}}, "structure": {"cell": {"a": 4.061, "c": 10.181}, "sites": [["Ca", "2a", 0, 0, 0], ["Cu", "2c", 0, 0.5, 0.25], ["Zn", "2d", 0, 0.5, 0.75], ["Si", "4e", 0, 0, 0.3847]], "relaxed_in": "r²SCAN", "starting_structure": "a calculated one from the Open Quantum Materials Database"}, "ground_state": {"method": "r²SCAN", "program": "dft", "energy_above_hull_meV_per_atom": 0, "magnetic_order": "none"}, "notes_on_the_results": {"notes": ["By Löwdin's projections, Cu's d orbitals hold 9.72 electrons, and dxy + dx²−y² − (dxz + dyz)/2 − dz² is +0.02, with z along the axis of Vzz. These counts move charge from anions to cations, so they compare only between sites with like neighbours, and to about 0.03 electron. A positive imbalance makes Vzz more positive, but uneven p orbitals, which aren't counted, often outweigh it.", "At Ca, Zn and Si, a coarser mesh of k-points may change the gradient by up to a quarter, or by 0.04 × 10²¹ V/m² where it is small."]}, "run_times": {"this_property": ["r²SCAN single point with electric field gradients, 2 runs (5 atoms): 18 s (2,304 k-points) and 33 s (4,608 k-points) on 4 vCPUs (AMD EPYC).", "r²SCAN single point (5 atoms, 1,125 k-points): 17 s on 4 vCPUs (AMD EPYC).", "Together these used 4.5 vCPU-minutes."]}}